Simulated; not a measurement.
{"formula": "AgHg2Br6", "space_group": "C2/c", "property": "orbital make-up of the electronic states", "method": {"name": "r²SCAN+rVV10, with Löwdin's projections of the states", "program": "our DFT code", "known_error": "In our tests on 61 crystals, our DFT code and VASP agreed within 0.05 eV on a centre and 1 point on a share nine times in ten, but another choice of orbitals often changes a share by 10 to 60% of itself, and typically moves a centre by 0.1 eV, or by 0.3 for an early metal's d and 0.7 for a metal's p."}, "notes": ["Our DFT code projects the states on free atoms' orbitals, made orthogonal by Löwdin's method, and our own script averages over energy, so counts and shares are approximate.", "A shell's centre is the mean energy of the middle 80% of its filled states, over all its element's atoms, and its marks are the means around their 10% and 90% points. Its count includes its share of the bonds, so a formally empty shell has one too.", "Energies are from the valence-band top, and states are counted down to −12 eV, or −17 for Hg 5d and Br 4p. A shell may have gaps between its marks, so its centre is a mean and needn't be a level. Weight in a distant band can pull a mark far out, and the centre too.", "The shares of the highest filled and the lowest empty state are means over any states that are degenerate with them. Those within 0.3 eV can differ, since a flatter band nearby can outweigh that state.", "The rest of the states lies in shells that aren't named, such as most elements' outer s, or in no orbital, as between the atoms. Most metals' empty p shells aren't projected on, so their neighbours' counts and shares take in part of that weight.", "These states are calculated without spin–orbit coupling, which would split Br 4p and Hg 5d.", "The remaining notes are on the crystal's structure and ground state.", "r²SCAN+rVV10 can choose the wrong magnetic order, or give one to a crystal that really has none."], "caution": "The crystal's structure or ground state is in some doubt; see the notes after the results.", "structure": {"cell": {"a": 13.872, "b": 10.52, "c": 7.981, "beta": 111.22}, "sites": [["Ag", "4e", 0, 0.0282, 0.25], ["Hg", "8f", 0.2446, 0.4312, 0.8485], ["Br", "8f", 0.1144, 0.5111, 0.967], ["Br", "8f", 0.1226, 0.1406, 0.7044], ["Br", "8f", 0.1254, 0.2053, 0.2227]], "relaxed_in": "r²SCAN+rVV10", "starting_structure": "a calculated one from the Alexandria database"}, "values": {"filled_shells": {"Ag 4d": {"electrons_per_atom": 9.6, "centre_eV": -3.61, "lower_mark_eV": -4.7, "upper_mark_eV": -1.9}, "Hg 5d": {"electrons_per_atom": 9.9, "centre_eV": -6.09, "lower_mark_eV": -6.7, "upper_mark_eV": -5.0}, "Br 4p": {"electrons_per_atom": 5.4, "centre_eV": -1.99, "lower_mark_eV": -4.6, "upper_mark_eV": -0.7}}, "shares_within_0.3_eV_of_the_valence_band_top_percent": {"Br 4p": 76, "Ag 4d": 21, "Hg 5d": 1, "the rest": 2}, "shares_within_0.3_eV_of_the_conduction_band_bottom_percent": {"Br 4p": 72, "Ag 4d": 26, "the rest": 2}, "shares_of_the_highest_filled_state_percent": {"Br 4p": 78, "Ag 4d": 19, "Hg 5d": 1, "the rest": 1}, "shares_of_the_lowest_empty_state_percent": {"Br 4p": 70, "Ag 4d": 27, "the rest": 3}}, "ground_state": {"method": "r²SCAN+rVV10", "program": "our DFT code", "energy_above_hull_meV_per_atom": 52, "magnetic_order": "antiferromagnetic"}, "notes_on_the_results": {"notes": ["The remaining notes are on the crystal's structure and ground state.", "The crystal's relaxation moved far from the starting structure.", "The ground state's band edges weren't searched for again with spin–orbit coupling, so its gap with that may be too wide.", "In r²SCAN+rVV10, a gap as narrow as this crystal's is often half the real one, or less."]}, "run_times": {"this_property": ["Our DFT code, r²SCAN+rVV10 single point with density of states (36 atoms, 36 k-points, 210-point k-mesh for the density of states, spin-polarised): 5.6 min on 16 vCPUs (Intel Xeon)."]}}